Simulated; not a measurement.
{"formula": "CuCrGeS4", "space_group": "Imma", "property": "phonon spectrum", "method": {"name": "harmonic phonons by finite displacements in r²SCAN", "program": "The DFT code for the forces and phonopy 4.13 for the interpolation, with our own scripts for the force constants and sums", "known_error": "In our tests of r²SCAN on magnetic insulators, mostly with a U, the highest optical frequency at Γ, without any longitudinal shift, was typically 1% from the measured one and at worst 35% (17 crystals), and the entropy, which lacks the spins' part, up to 22% too low (4)."}, "notes": ["The force constants are from frozen waves at 5 distinct wavevectors, on a superlattice that is at least 14 Å across.", "The sums over the modes are given whether or not the crystal survives to each temperature, and leave out anharmonicity, thermal expansion and the spins' part.", "An instability between the calculated wavevectors could be missed, as could a weak one to a uniform strain.", "The Debye temperature is that of a Debye spectrum with the same mean frequency, and can lie far from the usual one, which rests on the sound waves.", "The dispersion's lines are in the reciprocal axes of the conventional cell, and run from Γ up to the wave that doubles the primitive cell. A point with * is interpolated, which is least sure for the lowest branches, and can make a real mode imaginary. Without the LO–TO splitting, its longitudinal modes may be too low at ζ = 0, and any interpolated point is less sure.", "Wavevectors q are in the reciprocal axes of the conventional cell.", "The remaining notes are on the crystal's structure and ground state.", "r²SCAN can choose the wrong magnetic order, or give one to a crystal that really has none."], "caution": "Some of these results are doubtful; see the notes after them.", "structure": {"cell": {"a": 7.017, "b": 7.063, "c": 9.866}, "sites": [["Cu", "4e", 0, 0.25, 0.6314], ["Cr", "4c", 0.25, 0.25, 0.25], ["Ge", "4a", 0, 0, 0], ["S", "8h", 0, 0.0179, 0.2426], ["S", "8i", 0.2396, 0.25, 0.0072]], "relaxed_in": "r²SCAN", "starting_structure": "a calculated one from the Alexandria database"}, "values": {"has_imaginary_modes": false, "highest_frequency_cm-1": 399, "optical_frequencies_at_gamma_cm-1": [95, 100, 111, 114, 119, 119, 120, 124, 129, 169, 171, 216, 218, 224, 224, 228, 242, 246, 256, 261, 271, 274, 281, 282, 284, 285, 291, 303, 318, 321, 327, 333, 337, 338, 370, 376, 378, 390, 393], "frequencies_at_zone_boundary_cm-1": {"q = (0, 1/2, 1/2)": [68, 72, 82, 93, 114, 116, 118, 126, 127, 147, 148, 158, 176, 178, 184, 206, 211, 234, 239, 253, 255, 257, 262, 270, 272, 275, 289, 292, 297, 298, 306, 310, 317, 318, 328, 332, 346, 358, 360, 370, 379, 399], "q = (1/2, 0, 1/2)": [69, 73, 93, 96, 99, 110, 115, 120, 122, 122, 154, 172, 172, 184, 199, 202, 205, 221, 231, 235, 252, 262, 269, 280, 281, 283, 285, 291, 292, 299, 300, 300, 320, 326, 341, 346, 346, 349, 360, 369, 386, 398], "q = (0, 0, 1)": [84, 87, 97, 103, 106, 116, 118, 122, 122, 154, 159, 159, 181, 181, 190, 192, 208, 229, 230, 246, 252, 267, 275, 275, 278, 280, 281, 285, 291, 299, 302, 311, 313, 319, 339, 340, 344, 353, 369, 372, 372, 374], "q = (1/2, 1/2, 0)": [89, 89, 98, 98, 113, 113, 126, 126, 144, 144, 149, 149, 176, 176, 184, 184, 218, 218, 240, 240, 258, 258, 270, 270, 285, 285, 289, 289, 297, 297, 300, 300, 319, 319, 337, 337, 363, 363, 367, 367, 372, 372]}, "dispersion_cm-1": {"(ζ, 0, 0)": {"ζ = 0": [0, 0, 0, 95, 100, 111, 114, 119, 119, 120, 124, 129, 169, 171, 216, 218, 224, 224, 228, 242, 246, 256, 261, 271, 274, 281, 282, 284, 285, 291, 303, 318, 321, 327, 333, 337, 338, 370, 376, 378, 390, 393], "ζ = 1/2*": [59, 80, 93, 104, 109, 111, 111, 112, 124, 130, 137, 166, 171, 176, 192, 204, 218, 221, 234, 235, 245, 265, 269, 272, 278, 286, 288, 289, 292, 299, 300, 301, 320, 325, 334, 347, 350, 356, 365, 374, 382, 388], "ζ = 1": [84, 87, 97, 103, 106, 116, 118, 122, 122, 154, 159, 159, 181, 181, 190, 192, 208, 229, 230, 246, 252, 267, 275, 275, 278, 280, 281, 285, 291, 299, 302, 311, 313, 319, 339, 340, 344, 353, 369, 372, 372, 374]}, "(0, ζ, 0)": {"ζ = 0": [0, 0, 0, 95, 100, 111, 114, 119, 119, 120, 124, 129, 169, 171, 216, 218, 224, 224, 228, 242, 246, 256, 261, 271, 274, 281, 282, 284, 285, 291, 303, 318, 321, 327, 333, 337, 338, 370, 376, 378, 390, 393], "ζ = 1/2*": [60, 81, 84, 111, 114, 117, 119, 124, 129, 137, 139, 151, 155, 180, 202, 205, 210, 236, 239, 248, 255, 260, 261, 262, 274, 280, 291, 292, 296, 297, 300, 310, 316, 316, 333, 337, 342, 353, 370, 373, 375, 392], "ζ = 1": [84, 87, 97, 103, 106, 116, 118, 122, 122, 154, 159, 159, 181, 181, 190, 192, 208, 229, 230, 246, 252, 267, 275, 275, 278, 280, 281, 285, 291, 299, 302, 311, 313, 319, 339, 340, 344, 353, 369, 372, 372, 374]}, "(0, 0, ζ)": {"ζ = 0": [0, 0, 0, 95, 100, 111, 114, 119, 119, 120, 124, 129, 169, 171, 216, 218, 224, 224, 228, 242, 246, 256, 261, 271, 274, 281, 282, 284, 285, 291, 303, 318, 321, 327, 333, 337, 338, 370, 376, 378, 390, 393], "ζ = 1/2*": [60, 63, 96, 98, 102, 107, 114, 119, 123, 128, 138, 139, 175, 176, 209, 211, 222, 223, 232, 251, 256, 259, 260, 271, 274, 280, 283, 289, 289, 294, 300, 314, 320, 320, 331, 337, 342, 366, 366, 375, 382, 392], "ζ = 1": [84, 87, 97, 103, 106, 116, 118, 122, 122, 154, 159, 159, 181, 181, 190, 192, 208, 229, 230, 246, 252, 267, 275, 275, 278, 280, 281, 285, 291, 299, 302, 311, 313, 319, 339, 340, 344, 353, 369, 372, 372, 374]}}, "density_of_states": {"bin_width_cm-1": 20, "percent_of_modes": [0, 0, 1, 2, 5, 8, 7, 4, 4, 4, 4, 5, 6, 8, 12, 7, 6, 5, 7, 3]}, "mean_frequency_cm-1": 236, "mean_frequency_by_element_cm-1": {"Cu": 131, "Cr": 243, "Ge": 167, "S": 278}, "debye_temperature_of_the_mean_frequency_K": 454, "widest_gap_cm-1": 0, "zero_point_energy_meV_per_atom": 44.0, "vibrational_free_energy_meV_per_atom": {"50 K": 44, "100 K": 42, "200 K": 29, "298 K": 7, "600 K": -101, "1000 K": -304}, "vibrational_entropy_J_per_K_mol_atoms": {"50 K": 1.6, "100 K": 6.6, "200 K": 17.3, "298 K": 25.7, "600 K": 42.0, "1000 K": 54.5}, "isochoric_heat_capacity_J_per_K_mol_atoms": {"50 K": 3.9, "100 K": 11.2, "200 K": 19.4, "298 K": 22.1, "600 K": 24.2, "1000 K": 24.7}, "isochoric_specific_heat_at_298_K_J_per_g_K": 0.489, "mean_on_site_force_constant_N_per_m": {"Cu": 76, "Cr": 205, "Ge": 144, "S": 157}, "rms_displacement_along_one_axis_at_298_K_Å": {"Cu": 0.097, "Cr": 0.071, "Ge": 0.083, "S": 0.076}, "rms_displacement_along_one_axis_at_0_K_Å": {"Cu": 0.048, "Cr": 0.04, "Ge": 0.041, "S": 0.047}, "rms_displacement_by_axis_at_298_K_Å": {"Cu": {"a": 0.103, "b": 0.092, "c": 0.097}, "Cr": {"a": 0.07, "b": 0.072, "c": 0.071}, "Ge": {"a": 0.091, "b": 0.079, "c": 0.077}, "S": {"a": 0.076, "b": 0.076, "c": 0.075}}}, "ground_state": {"method": "r²SCAN", "program": "dft", "energy_above_hull_meV_per_atom": 0, "magnetic_order": "antiferromagnetic"}, "notes_on_the_results": {"notes": ["No Born charges could be had, so the LO–TO splitting is left out near Γ, and the top of each band of modes may be too low. So may the highest frequency, and any gap between the bands may be too wide or not be real.", "The zone's boundary is listed only where a wave doubles the cell. The softest mode there has 29% of its kinetic energy on S, 29% on Ge, 27% on Cu and 14% on Cr, and moves the atoms mostly along a. Ge moves furthest.", "The spectrum has no gap wider than 6 cm⁻¹.", "The forces are those of its calculated antiferromagnetic order at 0 K.", "The remaining notes are on the crystal's structure and ground state.", "Without a U, the gap in r²SCAN of a compound with moments on an open d shell can be several times too narrow."]}, "run_times": {"this_property": ["r²SCAN single point, 65 runs (spin-polarised): from 37 s (28 atoms, 108 k-points) to 2.7 min (56 atoms, 54 k-points) on 16 vCPUs, summing to 95 min.", "PBEsol+U single point, 6 runs (28 atoms, 24 k-points, spin-polarised): 19 to 27 s each on 4 vCPUs (AMD EPYC), summing to 2.3 min.", "PBEsol+U single point, 2 runs (28 atoms, spin-polarised): 14 s (128 k-points) and 17 s (90 k-points) on 16 vCPUs (AMD EPYC).", "PBEsol+U search for the lowest filling of the orbitals (28 atoms, 4 k-points, spin-polarised, light settings): 12 s on 4 vCPUs (AMD EPYC).", "PBEsol+U relaxation (28 atoms, 36 k-points, spin-polarised, 5 steps): 17 s on 16 vCPUs (AMD EPYC).", "PBEsol+U single point with band energies, 2 runs (28 atoms, 90 k-points, spin-polarised): 15 s (bands at 4 k-points) and 43 s (bands at 72 k-points) on 16 vCPUs (AMD EPYC).", "phonopy, phonon spectrum and thermal properties from given force constants (14 atoms): 4 s on 4 vCPUs (Intel Xeon).", "phonopy, phonon density of states from given force constants (14 atoms): 2 s on 4 vCPUs (Intel Xeon).", "phonopy, phonon dispersion from given force constants (14 atoms): 1 s on 4 vCPUs (Intel Xeon).", "Together these used 26 vCPU-hours."]}}